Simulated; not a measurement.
{"formula": "Ba2Sc2Sb2P", "space_group": "I4/mmm", "property": "Bader charges", "method": {"name": "r²SCAN+rVV10, with Bader's analysis of the density", "program": "our DFT code", "known_error": "In our tests on over 100 crystals, our DFT code's and VASP's mean charges of an element differed by 0.01 e in the median, and by about 0.3 e at most, in perchlorates, where our DFT code's match a calculation with all the electrons."}, "notes": ["A Bader charge is not an oxidation state: in a salt it's usually smaller, and in an alloy it also counts how the atoms share the space.", "Our own script averages the atoms' charges, and gives any maximum of the density on a bond between two like atoms of a non-metal or metalloid to those atoms.", "Electrons between the atoms, as in an electride, count as an atom's unless the density has a maximum there.", "The values leave out spin–orbit coupling."], "values": {"mean_charges_e": {"Ba": 1.22, "Sc": 1.58, "Sb": -1.83, "P": -1.95}, "mean_basin_volumes_Å3": {"Ba": 31.7, "Sc": 12.3, "Sb": 50.5, "P": 27.6}}, "structure": {"cell": {"a": 4.961, "c": 17.604}, "sites": [["Ba", "4e", 0, 0, 0.1742], ["Sc", "4c", 0, 0.5, 0], ["Sb", "4e", 0, 0, 0.3834], ["P", "2a", 0, 0, 0]], "relaxed_in": "r²SCAN+rVV10", "starting_structure": "a calculated one from the Alexandria database"}, "ground_state": {"method": "r²SCAN+rVV10", "program": "our DFT code", "energy_above_hull_meV_per_atom": 45, "magnetic_order": "none"}, "run_times": {"this_property": ["Our DFT code, r²SCAN+rVV10 single point with Bader charges (7 atoms, 392 k-points): 16 s on 4 vCPUs (AMD EPYC)."]}}